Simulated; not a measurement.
{"series": "Guests put into the same voids of amorphous W₂N, in which only the guest changes", "guest": "Li", "host": "amorphous W₂N", "what": "One extra Li atom, put in turn into each cell's roomiest void and the roomiest that lies 4.5 Å or more from that, and the lowest way that was found out of the place in which it comes to rest. That can be the site of a host atom, which it has pushed away. These are single hops, often uphill or with neighbours moving too, and not a path across the film.", "method": "Plane-wave PAW DFT in our DFT code, in neutral cells at the host's own lattice, with a Gaussian smearing of 0.1 eV and no vibrational terms. r²SCAN relaxed the atoms to about 0.025 eV/Å, and ran climbing-image elastic bands to 0.06, at the one k-point (¼, ¼, ¼) and without the program's default test that a top has only one unstable direction. Its energies are single points with a search for lower electronic states, on a shifted 2×2×2 mesh, with a smooth cutoff centred on 510 eV, and are extrapolated to no smearing. PBEsol and RPBE have the same structures, scaled to the host's volume in that functional, with no relaxation or search of their own, so a very low barrier can come out negative. They start from r²SCAN's state, or for a foreign guest from V to Ni afresh, with a moment on it.", "search": "The learned potential PET-MAD-S 1.6 let the guest fall, up to six times, to any lower state that it found within 2 Å or behind a barrier under 0.3 eV. It then pulled it in up to 16 directions until it rested in a well 2 Å or more away, and relaxed up to six of those paths. r²SCAN ran up to four of the lowest. From r²SCAN's start, another learned potential then made bands to up to 32 points around the guest, and r²SCAN ran up to three of the lowest. Where r²SCAN met a lower start, both searches proposed again from there, for up to six rounds in all. r²SCAN's lowest band from the last start that moves the guest 1.8 Å or more is given, with any that ends in a well preferred.", "definitions": "The solution energy is the cell's with the guest, less the host's and that of an atom of the guest's element. Where the host relaxed to a lower state once the guest was taken out, that state is the reference (host_settled_by_eV). The barrier is the path's top over its start, and the top over the element is the sum of those two. Any settling of the glass along the path counts in its top and end. An element's reference is its crystal, relaxed in each functional: body-centred cubic Li. A rate is (kT/h) exp(−barrier/kT), with that prefactor assumed, for a guest that is already at the start. It ignores the hop back, and so is no rate of diffusion. Neighbours lie within 0.45 Å of the sum of the two covalent radii. Charges and volumes are Bader's, and are null where the program warned of unstable basins at or beside the guest, and for Be, whose charges proved erratic. Moments are Hirshfeld's, and in a host that is otherwise no magnet a small one on the cell alone may be an artefact. atoms_near lists those within 3.6 Å of the guest, by their x, y and z from it in Å. band is at the one k-point, and gives each image's distance of the guest from its start in Å, and its energy in eV. Of the other bands, an unfinished one was usually stopped as too high, so its top is no saddle, and one to no well ends under 0.05 eV below its top. band's_warnings are the program's own codes. estimated_change_at_a_relaxed_volume_eV comes from the pressures and the bulk modulus, and isn't included in any value.", "lab_check": "This missed its check. It rests on three loose measurements of Cu's activation energy, with a mark of 25% on average. The last probably includes the energy of solution, and our mean top over the element is 58% under it. We found no value that we could use for amorphous Ta–N, Ta–Si–N, Ti–Si–N, W–N or a carbide. In 32 scored cases in metallic glasses the same barrier was on average 53% off, and too low in all. So these single hops' barriers and rates shouldn't be taken for those of long-range diffusion. No solution energy was checked.", "known_errors": "Sites differ, so in nitrides and carbides a case's mean solution energy has a standard error of about 0.24 eV (34% of its typical size), and its mean barrier one of 0.23 eV (18%). In other hosts those are 0.16 eV (26%) and 0.18 eV (16%). A missed path leaves a barrier too high, and a missed site leaves a solution energy too high and usually its barrier too low. A settling of the glass that no run exposed counts as binding, and leaves a solution energy too low. The later rounds of the search lowered the first round's top by over 0.1 eV in 161 of 791 voids. In 5% of hops the motion across the top is chiefly the host's, so the barrier of the guest's own step may differ. In 15 cases, a search twice as hard from another seed moved 90 solution energies by a mean of 0.24 eV (31% of their mean size): 22 down and 14 up by over 0.1 eV, and at worst by 2.0. It moved 88 barriers by a mean of 0.29 eV (22% of their mean size): 22 down and 24 up by over 0.1 eV, and at worst by 2.5. It moved those 15 cases' mean barriers by a mean of 0.16 eV (12% of their mean size). Going from the one k-point to the mesh moved 1309 barriers of voids and vacancies by a mean of 0.05 eV (5% of their mean size), and a 3×3×3 mesh then moved 16 voids' barriers by a mean of 0.02 eV (1% of their mean size). VASP's r²SCAN, on the same structures, differed from 23 barriers by a mean of 0.005 eV (0.5% of their mean size). The test of a top's order left 13 voids' barriers unchanged, 12 of them in metallic glasses. Three more, in trial cells of nitrides, gave no comparison, as the repeat found a lower start. No larger cell was tried.", "the_host": {"cells": "3 periodic cells with no surface, chosen from four or five for a low energy and no strong Bragg peak, though so small a cell can be partly ordered or demixed. Learned potentials quenched them from the melt (PET-MAD-S 1.6 at about 300 K/ps), with springs to keep hot anions from pairing. The learned PET-MAD-S 1.6 annealed each briefly and kept whichever of 520 or more local disturbances, swaps of unlike atoms among them, lowered it, and r²SCAN relaxed it to about zero stress. Such a glass can still settle further, and a deposited film can be more porous, less pure or crystalline.", "atoms_in_a_cell": {"N": 36, "W": 72}, "in_r²SCAN_without_spin": {"density_g_cm3": 16.05, "one_cell's_rough_bulk_modulus_GPa": 280, "states_at_the_Fermi_level_per_eV_and_atom": 0.44, "mean_Bader_charges_e": {"N": -1.51, "W": 0.76}}}, "over_the_voids": {"top_over_the_element_eV": {"count": 6, "mean": {"r²SCAN": 0.38, "PBEsol": 0.44, "RPBE": 0.44}, "r²SCAN's_range": [-0.38, 1.02], "r²SCAN's_standard_error": 0.19, "methods'_agreement_beyond_0.05_eV": {"on_each_member's_sign": {"agree": 6, "disagree": 0}, "on_each_pair's_order": {"agree": 12, "disagree": 3}}}}, "voids": [{"cell": 1, "doubts": ["Some of these results are doubtful; see the notes after them."], "top_over_the_element_eV": {"r²SCAN": 0.51, "PBEsol": 0.44, "RPBE": 0.63}, "host_settled_by_eV": {"r²SCAN": 0.38}, "in_r²SCAN": {"start's_distance_from_the_void_Å": 0.4, "at_the_start": {"neighbours": {"N": {"count": 3, "shortest_Å": 1.96, "mean_Å": 2.06}, "W": {"count": 8, "shortest_Å": 2.79, "mean_Å": 2.97}}, "charge_e": 0.87, "volume_Å³": 3.1, "moment_μB": 0.0, "atoms_near": "N 0.60 1.86 -0.11; N 1.15 -1.66 0.56; N 0.84 -0.47 -1.91; W 2.37 -1.17 -0.90; W -0.26 -2.18 1.79; N -1.91 1.41 -1.62; W -0.82 2.54 1.10; W -0.66 0.43 -2.81; W 1.80 1.54 -1.83; N -0.55 -0.44 2.94; W -2.81 1.18 0.16; N -1.01 -2.73 -1.09; W -2.38 -0.59 1.93; W -2.58 -1.74 -0.63; N 1.81 1.23 2.54; W 2.06 2.69 1.19"}, "host_atoms_displaced_over_1_Å_at_the_start": {"N": 1}, "rise_in_the_cell's_pressure_on_insertion_GPa": 0.33, "estimated_change_at_a_relaxed_volume_eV": {"solution_energy": 0.0, "barrier": -0.03}, "at_the_top": {"neighbours": {"N": {"count": 3, "shortest_Å": 1.73, "mean_Å": 1.87}, "W": {"count": 5, "shortest_Å": 2.35, "mean_Å": 2.58}}, "charge_e": 0.82, "volume_Å³": 2.5, "moment_μB": 0.0, "atoms_near": "N 1.69 -0.34 -0.14; N -1.46 1.02 0.37; N -0.83 -1.87 0.28; W -1.20 1.10 -1.69; W -1.52 -0.59 1.75; W 1.12 -1.91 1.05; W 1.75 1.19 -1.53; N 0.25 0.40 -2.85; W 2.64 1.09 1.19; N -1.15 0.97 3.05; N 0.55 2.81 -1.85; W -2.68 -2.03 -0.71; N 1.40 -1.30 2.97"}, "moving_most_across_the_top": "the guest", "at_the_end": {"neighbours": {"N": {"count": 3, "shortest_Å": 1.87, "mean_Å": 2.06}, "W": {"count": 8, "shortest_Å": 2.62, "mean_Å": 2.97}}, "charge_e": 0.87, "volume_Å³": 3.0, "moment_μB": 0.0}, "jump_Å": 4.88, "neighbours_left_behind": 10, "other_atoms_that_moved_over_1_Å": [], "band": [[0.0, 0.0], [0.7, 0.19], [1.3, 0.36], [1.9, 1.11], [2.4, 1.71], [3.1, 2.02], [3.7, 1.47], [4.3, 0.67], [4.9, 0.4]], "other_bands'_tops_eV": ["2.02", "2.19", "2.19 (unfinished)"], "moved_with_spin": false, "rise_in_the_cell's_pressure_from_start_to_top_GPa": 0.89}, "notes_on_the_results": {"doubts": ["The host settled by 0.4 eV around this guest, so its cell is no longer quite the one that other guests met."]}}, {"cell": 1, "top_over_the_element_eV": {"r²SCAN": 0.59, "PBEsol": 0.59, "RPBE": 0.53}, "in_r²SCAN": {"start's_distance_from_the_void_Å": 0.9, "at_the_start": {"neighbours": {"N": {"count": 4, "shortest_Å": 1.89, "mean_Å": 2.12}, "W": {"count": 8, "shortest_Å": 2.64, "mean_Å": 2.97}}, "charge_e": 0.87, "volume_Å³": 2.9, "moment_μB": 0.0, "atoms_near": "N -1.65 -0.43 -0.80; N -0.61 1.86 0.65; N -1.32 -0.47 1.79; N 1.33 -1.51 -1.09; W 2.63 -0.27 0.09; W -1.72 -2.06 0.48; N 1.98 0.34 1.88; W -2.15 1.60 -0.67; W 1.15 2.18 1.37; W 1.61 -0.22 -2.66; W -1.34 -0.41 -2.80; W 0.01 -1.36 2.95; W -1.68 1.40 2.49; W 0.87 -3.23 -0.24; N 1.21 -2.63 1.70; N 0.41 1.43 -3.00"}, "host_atoms_displaced_over_1_Å_at_the_start": {}, "rise_in_the_cell's_pressure_on_insertion_GPa": 0.68, "estimated_change_at_a_relaxed_volume_eV": {"solution_energy": -0.01, "barrier": -0.07}, "at_the_top": {"neighbours": {"N": {"count": 3, "shortest_Å": 1.73, "mean_Å": 2.01}, "W": {"count": 6, "shortest_Å": 2.33, "mean_Å": 2.65}}, "charge_e": 0.83, "volume_Å³": 2.6, "moment_μB": 0.0, "atoms_near": "N 1.49 0.69 0.55; N 0.46 -0.58 -1.77; W -0.99 -1.76 -1.17; N -0.56 -1.10 2.03; W 2.28 0.20 -1.28; W 0.38 0.89 2.43; W -1.57 2.10 0.37; W -2.20 -0.20 1.49; N 0.26 -2.83 -0.12; W 1.10 2.76 0.50; N -2.10 1.70 -1.55; N 1.31 2.47 -1.52; N 2.56 -2.12 0.96"}, "moving_most_across_the_top": "the guest", "at_the_end": {"neighbours": {"N": {"count": 5, "shortest_Å": 1.88, "mean_Å": 2.06}, "W": {"count": 7, "shortest_Å": 2.56, "mean_Å": 2.84}}, "charge_e": 0.86, "volume_Å³": 2.5, "moment_μB": 0.0}, "jump_Å": 5.42, "neighbours_left_behind": 12, "other_atoms_that_moved_over_1_Å": ["W 1.6"], "band": [[0.0, 0.0], [0.1, 0.35], [0.2, 0.82], [0.2, 0.42], [1.0, 0.65], [1.8, 0.64], [2.6, 0.96], [3.4, 1.43], [4.1, 1.73], [4.9, 1.25], [5.4, 0.65]], "other_bands'_tops_eV": ["1.74", "1.74", "1.74", "2.98 (unfinished)", "4.42 (unfinished)"], "moved_with_spin": false, "rise_in_the_cell's_pressure_from_start_to_top_GPa": 1.5}}, {"cell": 2, "top_over_the_element_eV": {"r²SCAN": 1.02, "PBEsol": 1.25, "RPBE": 0.79}, "in_r²SCAN": {"start's_distance_from_the_void_Å": 0.9, "at_the_start": {"neighbours": {"N": {"count": 3, "shortest_Å": 2.0, "mean_Å": 2.02}, "W": {"count": 9, "shortest_Å": 2.78, "mean_Å": 3.03}}, "charge_e": 0.89, "volume_Å³": 3.0, "moment_μB": 0.0, "atoms_near": "N 1.80 0.80 0.38; N 0.32 0.55 -1.91; N -1.76 0.25 0.99; N -0.54 -2.17 -1.08; W 2.35 0.39 -1.44; W -1.38 -0.61 -2.36; W -2.22 -1.77 0.12; N 1.78 -2.24 0.77; W 1.26 1.92 1.99; N -0.09 3.04 -0.08; N 1.08 0.05 2.84; W -0.54 2.37 -1.96; N -0.98 -2.53 1.55; W -0.99 0.50 2.93; W -1.67 2.43 1.07; N 1.91 -1.47 -2.02; W -3.04 0.68 -0.64; W 2.83 -0.58 1.45; W 0.76 -2.08 2.58"}, "host_atoms_displaced_over_1_Å_at_the_start": {"N": 1}, "rise_in_the_cell's_pressure_on_insertion_GPa": 0.82, "estimated_change_at_a_relaxed_volume_eV": {"solution_energy": -0.01, "barrier": -0.25}, "at_the_top": {"neighbours": {"N": {"count": 3, "shortest_Å": 1.79, "mean_Å": 1.87}, "W": {"count": 6, "shortest_Å": 2.41, "mean_Å": 2.72}}, "charge_e": 0.85, "volume_Å³": 2.6, "moment_μB": 0.0, "atoms_near": "N -0.24 0.89 -1.53; N -0.58 -0.66 1.62; N 1.88 0.47 0.40; W 1.38 -1.05 1.67; W -2.38 -0.41 0.88; N 1.54 -2.06 -0.10; W 1.83 0.67 -1.71; W -1.55 2.22 -0.59; N 0.14 2.00 2.04; W -0.68 -0.62 -2.71; W 1.72 2.44 0.93; N 0.38 3.06 -0.68; N -2.17 -2.56 0.52; N 0.11 -2.42 -2.43; W 3.41 -0.90 -0.27"}, "moving_most_across_the_top": "the guest", "at_the_end": {"neighbours": {"N": {"count": 5, "shortest_Å": 1.93, "mean_Å": 2.06}, "W": {"count": 7, "shortest_Å": 2.46, "mean_Å": 2.72}}, "charge_e": 0.84, "volume_Å³": 2.4, "moment_μB": 0.0}, "jump_Å": 3.88, "neighbours_left_behind": 10, "other_atoms_that_moved_over_1_Å": ["N 1.0"], "band": [[0.0, 0.0], [0.1, 0.46], [0.1, 0.56], [0.1, 0.64], [0.6, 0.84], [1.4, 1.23], [2.1, 1.7], [2.9, 2.0], [3.8, 1.7], [3.9, 1.78]], "band's_warnings": ["neb_end_point"], "other_bands'_tops_eV": ["2.40 (unfinished)", "2.63 (unfinished)", "3.32 (unfinished)", "3.81 (unfinished)", "4.08 (unfinished)"], "moved_with_spin": false, "rise_in_the_cell's_pressure_from_start_to_top_GPa": 3.12}}, {"cell": 2, "in_r²SCAN": {"start's_distance_from_the_void_Å": 0.7, "at_the_start": {"neighbours": {"N": {"count": 5, "shortest_Å": 2.0, "mean_Å": 2.18}, "W": {"count": 7, "shortest_Å": 2.56, "mean_Å": 2.83}}, "charge_e": 0.87, "volume_Å³": 2.8, "moment_μB": 0.0, "atoms_near": "N -1.87 0.70 0.15; N 0.06 -0.91 -1.94; N -1.03 -1.33 1.41; N 0.84 2.10 -0.03; N 1.55 -0.71 1.53; W 0.46 -2.44 -0.62; W -0.88 2.27 -0.90; W 2.45 0.83 0.64; W -1.57 0.49 2.11; W -2.68 -1.30 0.16; W 2.05 -0.41 -2.20; N -0.45 2.13 2.34; W 0.64 -2.37 2.18; N -1.72 1.34 -2.51; W -2.06 -1.25 -2.63; W 2.36 2.29 -1.41"}, "host_atoms_displaced_over_1_Å_at_the_start": {"W": 1}, "rise_in_the_cell's_pressure_on_insertion_GPa": 2.22, "estimated_change_at_a_relaxed_volume_eV": {"solution_energy": -0.09, "barrier": 0.01}, "at_the_top": {"neighbours": {"N": {"count": 4, "shortest_Å": 1.93, "mean_Å": 2.04}, "W": {"count": 8, "shortest_Å": 2.42, "mean_Å": 2.83}}, "charge_e": 0.85, "volume_Å³": 2.6, "moment_μB": 0.0, "atoms_near": "N -0.47 -1.39 1.25; N 0.20 -1.04 -1.65; N -1.83 0.62 0.57; N 0.94 2.05 0.34; W -0.82 2.22 -0.49; W 0.50 -2.46 -0.20; W 2.43 0.70 1.01; W -1.22 0.03 2.45; W 2.23 -0.53 -1.61; N 1.82 -0.86 2.05; N -1.61 1.23 -2.09; W -2.57 -1.34 0.56; W 0.03 0.32 -3.21; W -2.01 -1.34 -2.23; N -0.32 1.97 2.71; W 2.47 2.24 -1.00"}, "moving_most_across_the_top": "W, 2.7 Å from the guest", "at_the_end": {"neighbours": {"N": {"count": 3, "shortest_Å": 1.91, "mean_Å": 1.95}, "W": {"count": 8, "shortest_Å": 2.44, "mean_Å": 2.73}}, "charge_e": 0.83, "volume_Å³": 2.5, "moment_μB": 0.0}, "jump_Å": 2.29, "neighbours_left_behind": 7, "other_atoms_that_moved_over_1_Å": ["W 1.2"], "band": [[0.0, 0.0], [0.3, 0.3], [0.4, 0.6], [0.6, 0.35], [0.7, 0.01], [0.7, -0.22], [0.8, -0.16], [0.9, -0.27], [1.0, 0.02], [1.5, 0.23], [2.3, -0.09]], "band's_warnings": ["neb_end_point"], "other_bands'_tops_eV": ["0.76", "0.76", "0.76 (unfinished)", "0.93 (unfinished)", "1.33 (unfinished)"], "moved_with_spin": false, "rise_in_the_cell's_pressure_from_start_to_top_GPa": -0.07}}, {"cell": 3, "doubts": ["Some of these results are doubtful; see the notes after them."], "top_over_the_element_eV": {"PBEsol": 0.2, "RPBE": 0.45}, "host_settled_by_eV": {"r²SCAN": 0.84}, "in_r²SCAN": {"start's_distance_from_the_void_Å": 0.3, "at_the_start": {"neighbours": {"N": {"count": 4, "shortest_Å": 1.98, "mean_Å": 2.08}, "W": {"count": 7, "shortest_Å": 2.61, "mean_Å": 2.88}}, "charge_e": 0.87, "volume_Å³": 2.8, "moment_μB": 0.0, "atoms_near": "N -1.53 -0.63 1.08; N 0.53 1.67 -0.97; N -1.42 -0.03 -1.49; N 2.10 -0.78 0.40; W 2.34 1.07 -0.42; W -0.23 -1.51 -2.15; W -0.41 -0.18 2.64; N -0.87 1.72 2.13; W -2.52 -1.42 -0.45; W -1.10 2.04 -1.87; N 1.47 -0.49 -2.60; W -2.57 1.20 1.26; N 1.03 -2.76 -1.15; N 0.90 -1.76 2.54; W 2.29 -0.11 2.30; W 1.05 2.37 2.17; W 1.94 -2.75 0.93; N -2.62 2.25 -0.52; W -0.67 -3.45 -0.27"}, "host_atoms_displaced_over_1_Å_at_the_start": {"N": 1, "W": 1}, "rise_in_the_cell's_pressure_on_insertion_GPa": 0.74, "estimated_change_at_a_relaxed_volume_eV": {"solution_energy": -0.03, "barrier": 0.0}, "at_the_top": {"neighbours": {"N": {"count": 4, "shortest_Å": 1.78, "mean_Å": 2.08}, "W": {"count": 8, "shortest_Å": 2.36, "mean_Å": 2.76}}, "charge_e": 0.83, "volume_Å³": 2.4, "moment_μB": 0.0, "atoms_near": "N 0.35 -1.02 -1.41; N -0.27 1.45 1.12; N -0.97 -0.79 1.92; W 0.97 -0.13 2.15; N 1.22 1.77 -1.06; W -2.06 1.35 0.01; W -1.40 -0.53 -2.08; W 2.05 -1.58 -0.67; W 2.63 0.90 0.26; W 1.27 0.46 -2.56; W -2.67 -1.24 0.94; N -2.99 -0.27 -0.85; W 0.60 3.17 0.31; W -0.61 2.62 -2.13; N -1.71 -2.55 -1.69; W -0.56 -2.68 2.32"}, "moving_most_across_the_top": "the guest", "at_the_end": {"neighbours": {"N": {"count": 3, "shortest_Å": 1.78, "mean_Å": 1.81}, "W": {"count": 8, "shortest_Å": 2.51, "mean_Å": 2.66}}, "charge_e": 0.82, "volume_Å³": 2.3, "moment_μB": 0.0}, "jump_Å": 3.05, "neighbours_left_behind": 8, "other_atoms_that_moved_over_1_Å": [], "band": [[0.0, 0.0], [0.5, 0.12], [1.1, 0.55], [1.7, 1.05], [2.1, 1.02], [2.5, 1.1], [3.0, 0.93]], "other_bands'_tops_eV": ["1.10", "1.34", "1.06 (to no well)", "1.34 (unfinished)", "2.75 (unfinished)"], "moved_with_spin": false, "rise_in_the_cell's_pressure_from_start_to_top_GPa": -0.08}, "notes_on_the_results": {"doubts": ["The host settled by 0.8 eV around this guest, so its cell is no longer quite the one that other guests met."]}}, {"cell": 3, "doubts": ["Some of these results are doubtful; see the notes after them."], "top_over_the_element_eV": {"r²SCAN": -0.38, "PBEsol": -0.4, "RPBE": -0.1}, "host_settled_by_eV": {"r²SCAN": 1.35}, "in_r²SCAN": {"start's_distance_from_the_void_Å": 1.0, "at_the_start": {"neighbours": {"N": {"count": 2, "shortest_Å": 1.97, "mean_Å": 2.16}, "W": {"count": 8, "shortest_Å": 2.68, "mean_Å": 2.9}}, "charge_e": 0.86, "volume_Å³": 3.1, "moment_μB": 0.0, "atoms_near": "N -1.76 -0.46 0.76; N 0.83 -1.33 1.76; N 0.58 0.60 -2.30; W 2.23 -1.46 0.30; N 1.08 2.41 -0.52; W -2.36 1.29 0.35; W -0.75 2.12 -1.59; W 0.16 2.48 1.34; W -1.12 -2.12 1.61; W 1.59 0.31 2.55; W -0.35 -1.11 -2.81; N -1.15 -2.41 -1.64; N -0.06 1.32 2.95; N 1.95 -2.08 -1.59; W 2.95 1.51 0.15"}, "host_atoms_displaced_over_1_Å_at_the_start": {"N": 4, "W": 2}, "rise_in_the_cell's_pressure_on_insertion_GPa": 0.61, "estimated_change_at_a_relaxed_volume_eV": {"solution_energy": -0.05, "barrier": 0.02}, "at_the_top": {"neighbours": {"N": {"count": 4, "shortest_Å": 1.75, "mean_Å": 1.98}, "W": {"count": 6, "shortest_Å": 2.42, "mean_Å": 2.73}}, "charge_e": 0.85, "volume_Å³": 2.5, "moment_μB": 0.0, "atoms_near": "N 0.90 1.16 0.96; N -1.04 -0.67 -1.33; N 1.50 -1.39 -0.23; N -1.28 -0.81 1.73; W -0.36 -2.35 -0.48; W -1.58 1.13 -1.69; W 0.26 0.08 2.59; W 0.95 2.43 -0.67; W 2.61 0.03 0.88; N -1.05 2.67 -0.38; W 1.51 -2.52 1.53; W -2.63 0.57 2.27"}, "moving_most_across_the_top": "the guest", "at_the_end": {"neighbours": {"N": {"count": 4, "shortest_Å": 1.91, "mean_Å": 2.03}, "W": {"count": 8, "shortest_Å": 2.46, "mean_Å": 2.86}}, "charge_e": 0.85, "volume_Å³": 2.5, "moment_μB": 0.0}, "jump_Å": 3.06, "neighbours_left_behind": 6, "other_atoms_that_moved_over_1_Å": [], "band": [[0.0, 0.0], [0.3, 0.09], [0.8, 0.13], [1.5, 0.47], [2.2, 0.67], [2.7, 0.46], [3.1, 0.21]], "other_bands'_tops_eV": ["0.67", "1.54 (unfinished)", "2.58 (unfinished)"], "moved_with_spin": false, "rise_in_the_cell's_pressure_from_start_to_top_GPa": -0.23}, "notes_on_the_results": {"doubts": ["The guest was still finding lower places when its search ended, so fewer ways out of the last were tried.", "The host settled by 1.4 eV around this guest, so its cell is no longer quite the one that other guests met."]}}], "run_times": ["a search for paths on the learned potential PET-MAD-S 1.6 (109 atoms): 5,579 s on 16 vCPUs (AMD EPYC).", "r²SCAN relaxations and elastic bands in our DFT code, for a guest in a void, 15 runs (109 atoms): 33 to 121 s each on one H200.", "searches for saddles and their ends with a learned potential, and not DFT, 12 runs (109 atoms): 20 to 131 s each on one shared H100.", "searches for lower electronic states, and single points in r²SCAN, PBEsol and RPBE, in our DFT code, 6 runs (108 to 109 atoms): 905 to 3,228 s each on 16 vCPUs (AMD EPYC, Intel Xeon).", "a search for paths on the learned potential PET-MAD-S 1.6, 2 runs (109 atoms): 863 to 1,129 s each on 4 vCPUs (AMD EPYC).", "r²SCAN relaxations and elastic bands in our DFT code, for a guest in a void, 3 runs (109 atoms): 45 to 146 s each on one H100.", "searches for lower electronic states, and single points in r²SCAN, PBEsol and RPBE, in our DFT code, 3 runs (108 to 109 atoms): 32 to 97 s each on one H100.", "r²SCAN relaxations and elastic bands in our DFT code, for a guest in a void, 2 runs (109 atoms): 1,060 to 2,087 s each on 16 vCPUs (AMD EPYC 9755, Intel Xeon 6975P-C).", "r²SCAN relaxation of an element's crystal in our DFT code (1 atoms): 8 s on 8 vCPUs (AMD EPYC).", "PBEsol relaxation of an element's crystal in our DFT code (1 atoms): 7 s on 8 vCPUs (AMD EPYC).", "RPBE relaxation of an element's crystal in our DFT code (1 atoms): 6 s on 8 vCPUs (AMD EPYC).", "searches for lower electronic states, and single points in r²SCAN, PBEsol and RPBE, in our DFT code, 3 runs (108 atoms): 32 to 42 s each on one H200."]}